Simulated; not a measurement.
{"formula": "SrNb2O4", "space_group": "Pbcm", "property": "point defect", "of": {"defect": "Sr vacancy"}, "method": {"name": "HSE06 supercell at one k-point, with the atoms held where r²SCAN left them after a search in PBEsol, and corrected for its size", "program": "VASP 6.6.1, with our DFT code for the band gap and the permittivities, and pydefect 0.10.1 for the correction", "known_error": "This sort of defect wasn't checked systematically, but donors' levels deeper than 0.1 eV were 0.3 eV from measured ones on average, and anion vacancies' 0.5 eV."}, "notes": ["Charges from +2 to −2 were calculated, in a supercell of 112 atoms whose images lie 11.8 Å apart. There, at one mean-value k-point, away from Γ, VASP relaxed eleven defect structures with PBEsol, and then, with r²SCAN, the best at each charge that the defect held. A relaxation stops, often at its first step in the second functional, once it is predicted to gain under 4 meV more in the first or 8 meV in the second, and that gain is counted. One that runs out of steps may have up to 50 meV left. The size correction (after Kumagai and Oba) uses a static permittivity of 8.0 to 14.1 by axis.", "VASP then ran HSE06 on one of the defect's structures and on the perfect cell, with the atoms held. Those are the states that were stable in r²SCAN or might become so, and the hybrid hasn't tested any other charge. The valence-band top is the perfect cell's highest level, moved by r²SCAN's step from its k-point to the true top, and the gap of 1.9 eV is HSE06's by our DFT code.", "The remaining notes are on the crystal's structure and ground state.", "The gap in r²SCAN is typically 20 to 30% too narrow, by our tests."], "caution": "Some of these results are doubtful; see the notes after them.", "structure": {"cell": {"a": 5.092, "b": 12.537, "c": 5.879}, "sites": [["Sr", "4d", 0.1987, 0.0036, 0.25], ["Nb", "4c", 0.3454, 0.25, 0], ["Nb", "4d", 0.1572, 0.7472, 0.25], ["O", "4d", 0.4876, 0.6461, 0.25], ["O", "4d", 0.4886, 0.8507, 0.25], ["O", "8e", 0.0093, 0.1445, 0.5044]], "relaxed_in": "r²SCAN", "starting_structure": "a calculated one from the Materials Project"}, "values": {"host_band_gap_eV": 1.89, "stable_charges": null, "transition_levels": [{"charges": "0/-1", "above_valence_band_eV": null, "below_conduction_band_eV": null}, {"charges": "-1/-2", "above_valence_band_eV": null, "below_conduction_band_eV": null}]}, "ground_state": {"method": "r²SCAN", "program": "our DFT code", "energy_above_hull_meV_per_atom": 0, "magnetic_order": "none"}, "notes_on_the_results": {"notes": ["As the Fermi level rises through the gap, the defect's charge seems to go from 0 to −1, then −2. (0/−1) isn't settled: at a charge of 0, a further hole may well be held like the one before it, but this method can't show by how much. (−1/−2) isn't settled: at a charge of −1, its hole might trap itself in so polar a crystal, and no distortion that would trap it was calculated. It isn't known whether the defect can turn positive.", "Counting from the valence-band top, the study from r²SCAN's energies, in the same gap, has (0/−1) not settled; (−1/−2) not settled. Not all of that study's levels are settled.", "At a charge of −2, its 6 nearest O (at first 2.40 to 2.58 Å away) move about 0.05 Å outwards.", "The study in r²SCAN has these doubts, which the hybrid hasn't tested. Two or more of the vacancy's holes can bond the anions around it in many ways, and the search began from few of those. In our tests on cations' vacancies a wider one lowered some states by over 1 eV, and changed the stable charges of 25 of 38, mostly by adding a positive one low in the gap. So at the charges that hold that many holes the energy may be too high, and a stable charge or a level may be missing or wrong."]}, "run_times": {"this_property": ["Our DFT code, r²SCAN single point (28 atoms, 24 k-points): 16 s on 4 vCPUs (Intel Xeon 6975P-C).", "Our DFT code, HSE06 single point with band energies (28 atoms, 64 k-points, bands at 3 k-points): 2.8 min on 32 vCPUs (AMD EPYC).", "Our DFT code, r²SCAN single point with band energies (28 atoms, 64 k-points, bands at 4 k-points): 27 s on 4 vCPUs (AMD EPYC).", "Our DFT code, r²SCAN DFPT Γ-point phonons, permittivity and Born charges with their ground state (28 atoms, 48 k-points, further k-points of its own for the field's response): 2.4 min on 16 vCPUs (AMD EPYC).", "pydefect, finite-size charge corrections, 10 runs: 2 to 4 s each on 4 vCPUs, summing to 23 s.", "Its runs, timed or not, include those on the perfect crystal, and the semilocal search for the defect's structures."]}}